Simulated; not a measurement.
{"formula": "La2ZnSnO6", "space_group": "R-3", "property": "lattice thermal conductivity", "of": {"temperature_K": 300}, "method": {"name": "harmonic phonons by finite displacements in r²SCAN", "program": "Our DFT code for the forces and phonopy 4.13 for the interpolation, with our own scripts for the force constants and sums", "known_error": "In our tests of r²SCAN, 11 of 136 crystals with a measured structure had an imaginary mode, and in 7 crystals whose lowest mode was at 20i to 73i cm⁻¹, VASP's lay within 9 cm⁻¹ of it."}, "notes": ["The values leave out spin–orbit coupling.", "The remaining notes are on the crystal's structure and ground state.", "The gap in r²SCAN is typically 20 to 30% too narrow, by our tests."], "structure": {"cell": {"a": 5.743, "c": 13.698}, "sites": [["La", "6c", 0, 0, 0.2499], ["Zn", "3a", 0, 0, 0], ["Sn", "3b", 0, 0, 0.5], ["O", "18f", 0.0057, 0.4165, 0.2503]], "relaxed_in": "r²SCAN", "starting_structure": "a calculated one from the Alexandria database"}, "values": {"conductivity_W_per_m_K": null}, "ground_state": {"method": "r²SCAN", "program": "our DFT code", "energy_above_hull_meV_per_atom": 38, "magnetic_order": "none"}, "notes_on_the_results": {"notes": ["No conductivity was calculated, since the Boltzmann equation needs every phonon to be real.", "There are imaginary modes at 1 of the 4 wavevectors that were calculated. The lowest calculated mode is 30i cm⁻¹ at Γ. It has 72% of its kinetic energy on O and 28% on La. O moves furthest. So the crystal would distort at 0 K, unless zero-point motion prevents it. Heat can make such a structure stable, which harmonic phonons can't show. The interpolation between the waves goes down to 46i cm⁻¹, which may be its own error."]}, "run_times": {"this_property": ["Our DFT code, r²SCAN single point, 51 runs: from 7 s (10 atoms, 4×4×4 k-mesh) to 37 s (20 atoms, 32 k-points) on 4 vCPUs, summing to 19 min.", "Our DFT code, r²SCAN DFPT permittivity and Born charges with their ground state (10 atoms, 4×4×4 k-mesh, further k-points of its own for the field's response): 10 s on 16 vCPUs (AMD EPYC).", "phonopy, phonon spectrum and thermal properties from given force constants (10 atoms): 4 s on 4 vCPUs (Intel Xeon).", "phonopy, phonon density of states from given force constants (10 atoms): 3 s on 4 vCPUs (Intel Xeon).", "Together these used 80 vCPU-minutes."]}}